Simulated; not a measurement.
{"formula": "Fe2RhAl3", "space_group": "P4/mmm", "property": "plasma frequency and Fermi velocity", "method": {"name": "r²SCAN", "program": "The DFT code and BoltzTraP2 26.3.1", "known_error": "In our tests on 28 metals, its plasma frequencies missed the measured ones by 13% in the median and were mostly too high, most of all in the magnets Fe and FeSn, at 1.7 and 2.6 times the measured."}, "notes": ["BoltzTraP2 interpolated the bands from 1573 irreducible k-points. The sums over the Fermi surface are at 300 K, without spin–orbit coupling, averaged over magnetic domains. The plasma frequency is Drude's, unscreened. All electrons are taken to have one mean free path λ, which isn't calculated. Correlations that make electrons heavier are left out.", "These are the figures of the magnetic order that is given, and can change much with that order.", "The remaining notes are on the crystal's structure and ground state.", "r²SCAN puts the magnetic metals Cr, Fe and Co too low in energy beside many of their compounds, so one that has been made can seem unstable, most of all where that element is among its competing phases.", "r²SCAN can give a metal moments that are too large, or that the real one lacks, and can choose the wrong order."], "caution": "The crystal's structure or ground state is in some doubt; see the notes after the results.", "structure": {"cell": {"a": 2.903, "c": 9.123}, "sites": [["Fe", "2g", 0, 0, 0.3341], ["Rh", "1a", 0, 0, 0], ["Al", "1d", 0.5, 0.5, 0.5], ["Al", "2h", 0.5, 0.5, 0.1683]], "relaxed_in": "r²SCAN", "starting_structure": "a calculated one from the Open Quantum Materials Database"}, "values": {"plasma_frequency_eV": 3.19, "rms_fermi_velocity_1e5_m_per_s": 3.56, "resistivity_times_mean_free_path_1e-16_ohm_m2": 18.1, "lowest_plasma_frequency_eV": 2.34, "highest_plasma_frequency_eV": 3.54, "resistivity_times_mean_free_path_along_best_axis_1e-16_ohm_m2": 14.9, "resistivity_times_mean_free_path_along_worst_axis_1e-16_ohm_m2": 32.0}, "ground_state": {"method": "r²SCAN", "program": "dft", "energy_above_hull_meV_per_atom": 47, "magnetic_order": "antiferromagnetic"}, "notes_on_the_results": {"notes": ["The plasma frequency is 3.54 eV in the ab plane and 2.34 along c, with a root mean square of 3.19. On their own k-mesh, these sums have 0.39 states per eV and atom at the Fermi level.", "The resistivity times λ is 14.9 × 10⁻¹⁶ Ω m² in the ab plane and 32.0 along c, with a harmonic mean of 18.1.", "The remaining notes are on the crystal's structure and ground state.", "In its magnetic order, a distortion strains the crystal by up to 2.3%, which is averaged out in the structure that is given."]}, "run_times": {"this_property": ["r²SCAN single point with band energies, 9 runs (12 atoms, 576 k-points, spin-polarised): from 13 s (bands at 93 k-points) to 33 s (bands at 603 k-points) on 16 vCPUs (AMD EPYC), summing to 4.0 min.", "BoltzTraP2, band interpolation and Boltzmann transport, 4 runs (12 atoms): from 6 s (14 bands, 93 irreducible k-points) to 24 s (14 bands, 1,573 irreducible k-points) on 4 vCPUs (AMD EPYC), summing to 45 s.", "Together these used 67 vCPU-minutes."]}}